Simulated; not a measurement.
{"property": "adsorption energy", "adsorbate": "SiH3(OH)", "adsorbate_name": "silanol", "adsorbate_formula": "H4OSi", "surface": "bare Cu(111)", "series": ["Adsorption of SiH3(OH) on the metals, nitrides and oxides that meet in selective deposition, changing the surface"], "definition": "The energy of the slab with one adsorbate, less those of the relaxed clean slab and the free adsorbate, so that a negative one means binding. It has no zero-point, thermal or spin–orbit term.", "method": "Plane-wave PAW DFT, with a dipole correction and Gaussian smearing of 0.2 eV, extrapolated to none. r²SCAN+rVV10 relaxed the slabs at a cutoff of 570 eV with a shifted 2×2 mesh, and their energies are single points with a shifted 4×4 mesh. rev-vdW-DF2, vdW-DF2 and RPBE each relaxed the lowest structure and its references again, with no search of its own (so a looser form may be lower in it) and with the slab scaled to its own lattice, at 510 eV (570 for vdW-DF2). The free adsorbate is in a box, at Γ with 0.01 eV of smearing. The DFT code's cutoffs are the middle of a smooth edge, and its single points have its search for lower electronic states. The slab's runs have no spin.", "slab": "The slab was cut from the bulk crystal, with 4 atomic layers. The lowest 2 are held at the bulk's places. Its cell has 64 Cu, and one adsorbate on one side, which is 1.14 per nm².", "search": "The learned potential PET-MAD with D3 and another learned potential proposed poses from 208 starts and 48 further moves. DFT took a few steps in 10 trials, and went on to relax 5. The search was for the whole molecule, and didn't look for its reactions, whose products may lie much lower. Starts were put in contact, so a barrier may lie between the gas and a structure here.", "known_errors": "Against 16 measured energies of NH₃ and small organic molecules on Cu, Ag, Au and Pt, r²SCAN+rVV10 failed our check. It missed them by 0.22 eV on average (31% of their mean), always binding too strongly, and changes between like cases by 0.22 eV (42%). The other methods' errors in the energies were 11% in rev-vdW-DF2, 34% in vdW-DF2 and 55% in RPBE (4 cases). None of those adsorbates had Si. Against the RPA on its own structures, on Cu, Ru, Mo and TiN, r²SCAN+rVV10 bound molecules more strongly by 0.42 eV on average (44%, in 38 cases), and atoms and radicals by 0.45 eV (12%, in 17). rev-vdW-DF2 did so by 21% and 13%. In 70 random cases, two searches that were at least as thorough as this one differed by over 0.05 eV in five (by up to 1.2 eV, or about 50%), and in a sixth only one of them found a minimum with the molecule whole. So a lower structure is missed in a few per cent or more. In 25 cases, 1.3 to 2 times the area moved the energy by 0.02 eV on average (1%), and 0.19 at most. On ten metallic faces two more held layers moved CO's and O's energies by 0.06 eV on average (2%), and by 0.13 at most.", "adsorption_energy_eV": {"r²SCAN+rVV10": -0.77, "rev-vdW-DF2": -0.43, "vdW-DF2": -0.26, "RPBE": -0.03}, "agreement": "The 4 functionals agree on the sign. They span 0.74 eV, or 96% of r²SCAN+rVV10's value.", "lower_product_from_another_start": {"about": "So in r²SCAN+rVV10 the whole adsorbate is at best metastable. The barrier to this wasn't calculated and may be high, and other products may lie lower.", "binding": "It is split into H3OSi (bonded to the surface's Cu) and H (bonded to the surface's Cu). Within the adsorbate 1 Si–H bond opened.", "energy_from_the_same_zero_eV": {"r²SCAN+rVV10": -1.2, "rev-vdW-DF2": -0.8, "vdW-DF2": 0.19, "RPBE": -0.15}}, "in_r²SCAN+rVV10": {"geometry": {"about": "A bond here is a distance within 0.4 Å of the sum of two covalent radii, or 0.3 Å with H.", "binding": "Its Si is bonded to 2 Cu of the surface; 2 of its H are each bonded to 1 Cu of the surface.", "bonds_to_the_surface": {"adsorbate Si (which had bonds to 3 H and 1 O) to surface Cu": {"ang": [2.38, 2.38], "bond_index_ICOBI": [0.23, 0.23]}, "adsorbate H (which had bonds to 1 Si) to surface Cu": {"ang": [1.59, 1.59], "bond_index_ICOBI": [0.14, 0.14]}}, "height_of_its_lowest_Si_over_the_outermost_Cu_ang": 2.09, "its_most_changed_bonds_free_and_adsorbed_ang": {"Si–H": [[1.486, 1.689], [1.486, 1.685], [1.477, 1.477]], "Si–O": [[1.645, 1.638]], "O–H": [[0.958, 0.965]]}, "largest_move_in_the_slab_but_for_H_ang": {"Cu": 0.09}, "shortest_distance_to_its_periodic_images_ang": 6.84}, "parts_of_the_energy_eV": {"straining_the_slab": 0.07, "straining_the_adsorbate": 1.32, "joining_the_two_in_those_shapes": -2.16}, "rVV10's_term_within_the_whole_eV": -0.3, "bader_charges_e": {"net_on_the_adsorbate's_atoms": -0.04, "at_its_closest_bonds_before_and_after": {"adsorbate Si (which had bonds to 3 H and 1 O)": [2.95, 2.52], "adsorbate H (which had bonds to 1 Si)": [-0.71, -0.53], "surface Cu": [-0.03, 0.0]}}, "dipole_of_the_free_adsorbate_debye": 1.27, "work_function_clean_and_covered_eV": [4.93, 4.97], "d_band_centre_of_the_clean_site_from_the_fermi_level_eV": {"Cu": -2.6}, "vibrations": {"about": "Harmonic and unscaled. The slab is fixed but for atoms bonded to the adsorbate (unless 6.5 or more times as heavy as their partner), so some modes are partly the slab's. The zero-point change is with all of it fixed. The adsorbed list has only modes with over 12% of their kinetic energy on the adsorbate. Modes against the surface are rough, and those under 100 cm⁻¹ aren't listed.", "free_per_cm": [3887, 2258, 2208, 2203, 994, 970, 952, 907, 838, 719, 681, 191], "adsorbed_per_cm": [3745, 2234, 1520, 1512, 1123, 1074, 903, 841, 768, 708, 449, 440, 245, 240, 213, 190, 179, 153, 125, 118], "change_of_zero_point_energy_on_adsorption_eV": -0.04}, "other_relaxed_structures": [{"binding": "1 of its H is bonded to 1 Cu of the surface; its O is bonded to 1 Cu of the surface.", "closest_bonds": ["adsorbate H (which had bonds to 1 Si) to surface Cu, 1.78 Å", "adsorbate O (which had bonds to 1 H and 1 Si) to surface Cu, 2.32 Å"], "energy_from_the_same_zero_eV": -0.55}], "structure": {"about": "In Å, from the slab's nearest atom, with z along the outward normal.", "cell_ang": [[10.07, 0.0, 0.0], [-5.035, 8.721, 0.0], [0.0, 0.0, 27.0]], "adsorbate": ["O 1.32 -1.47 2.91", "Si 1.29 -0.11 2.00", "H 1.35 -2.32 2.45", "H 1.27 1.01 2.97", "H 2.90 0.11 1.55", "H -0.33 0.04 1.56"], "nearest_atoms_of_the_slab": ["Cu 0.00 0.00 0.00", "Cu 2.56 0.00 -0.01", "Cu 1.28 -2.21 -0.13", "Cu 5.07 0.00 -0.10", "Cu -2.51 0.00 -0.09", "Cu 3.81 2.21 -0.11", "Cu -1.25 2.21 -0.10", "Cu -1.25 -2.20 -0.10", "Cu 3.81 -2.20 -0.10", "Cu 1.28 2.23 -0.12", "Cu 2.54 -4.35 -0.09", "Cu 0.02 -4.35 -0.09", "Cu 3.80 0.72 -2.11", "Cu -1.21 0.72 -2.11"]}}, "as_the_other_functionals_relaxed_it": {"rev-vdW-DF2": {"lattice_longer_by_percent": 1.3, "binding": "2 of its H are each bonded to 1 Cu of the surface; its Si is bonded to 2 Cu of the surface.", "bond_from_its_H_to_Cu_ang": 1.62}, "vdW-DF2": {"lattice_longer_by_percent": 5.4, "binding": "No atom of it is within bonding distance of the surface, and it has no ordinary hydrogen bond.", "distance_from_its_H_to_Cu_ang": 2.71}, "RPBE": {"lattice_longer_by_percent": 3.2, "binding": "No atom of it is within bonding distance of the surface, and it has no ordinary hydrogen bond.", "distance_from_its_H_to_Cu_ang": 3.24}}, "orbital_levels_from_the_vacuum_eV": {"about": "An empty level within 1.2 eV of the vacuum is left out.", "r²SCAN+rVV10": {"free_adsorbate": {"highest_filled": -7.6}}}, "runs_below": "They are those on the slab with its adsorbate, and any that ran out of memory. The references' had like inputs, and are left out with their warnings. The first steps were stopped after six on purpose, which the DFT code can call a failure.", "run_times": ["relaxations with a learned potential, and not DFT (70 atoms): 17 s on one shared H100.", "search for poses with the learned potential PET-MAD-S 1.6.0 and D3 (70 atoms): 727 s on 16 vCPUs (AMD EPYC).", "r²SCAN+rVV10 first steps from several poses in the DFT code, 3 runs (70 atoms): 419 to 931 s each on 8 vCPUs (AMD EPYC).", "r²SCAN+rVV10 relaxation, 3 runs (70 atoms): 129 to 841 s each on 8 vCPUs (AMD EPYC).", "r²SCAN+rVV10 forces at displaced structures, for vibrations, in the DFT code (70 atoms): 3,548 s on 8 vCPUs (AMD EPYC).", "r²SCAN+rVV10 single point, 4 runs (70 atoms): 259 to 660 s each on 16 vCPUs (AMD EPYC).", "rev-vdW-DF2 relaxation, 2 runs (70 atoms): 175 to 287 s each on 8 vCPUs (AMD EPYC, Intel Xeon).", "rev-vdW-DF2 single point, 2 runs (70 atoms): 74 to 84 s each on 16 vCPUs (AMD EPYC).", "vdW-DF2 relaxation, 2 runs (70 atoms): 269 to 637 s each on 8 vCPUs (AMD EPYC).", "vdW-DF2 single point, 2 runs (70 atoms): 77 to 81 s each on 16 vCPUs (AMD EPYC).", "RPBE relaxation, 2 runs (70 atoms): 306 to 715 s each on 8 vCPUs (AMD EPYC).", "RPBE single point, 2 runs (70 atoms): 59 to 109 s each on 16 vCPUs (AMD EPYC)."]}